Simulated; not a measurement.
{"formula": "Rb2NiCl6", "space_group": "Fm-3m", "property": "lattice thermal conductivity", "of": {"temperature_K": 300}, "method": {"name": "the phonons' Boltzmann equation with three-phonon, four-phonon and isotope scattering, and wave-like tunnelling between branches, on forces from r²SCAN+U+rVV10", "program": "The DFT code, phono3py 4.13 and FourPhonon 1.3, with our own scripts for the force constants", "known_error": "In our test of r²SCAN near 300 K on 7 crystals with such strongly damped phonons, it was typically a factor of 1.4 from the measured value, and mostly too low."}, "notes": ["The crystal is taken as perfectly ordered, and any mixing of its elements on one kind of site, as in a solid solution, would usually lower the conductivity, and greatly if their masses differ widely.", "The conductivity is a mean over directions, for the perfect lattice as it is at 0 K, whether or not that survives to this temperature.", "The force constants were fitted to the forces in 56 randomly displaced supercells, with Born charges found by perturbation theory with r²SCAN+U.", "The strongest bonds set the cubic forces' share, which says little of a loosely held atom.", "The carriers' medians are weighted by the heat that each mode carries, and that of the free path needn't be the product of the other two. These medians follow whichever modes still carry the heat, so more scattering can raise them.", "Branches are counted from the lowest at each wavevector.", "The phonons' mesh has 1,331 wavevectors, and a listed mode's share of the heat is that of all its equivalent wavevectors together. The modes nearest Γ also stand for the longer waves that the mesh misses, so their shares, and those of the lowest frequencies, depend on the mesh. The four-phonon rates are sampled at random, so the lifetime and share of a mode that is scattered mostly that way can be far off.", "Tunnelling between branches is in the conductivity, and is left out of the shares of the heat and of the medians.", "Wavevectors q are in the reciprocal axes of the conventional cell.", "The remaining notes are on the crystal's structure and ground state.", "In a compound of low-spin Fe, Co or Ni without moments, the gap in r²SCAN+U+rVV10 can be too wide as well as too narrow."], "caution": "Some of these results are doubtful; see the notes after them.", "values": {"conductivity_W_per_m_K": 1.2, "isotopically_pure_conductivity_W_per_m_K": 1.2, "conductivity_in_100_nm_grains_W_per_m_K": 1.0, "frequency_below_which_heat_is_carried_in_100_nm_grains_cm-1": {"50%": 43, "90%": 73}, "percent_of_heat_by_the_lowest_three_branches_in_100_nm_grains": 84, "lattice_thermal_diffusivity_mm2_per_s": 0.76, "isochoric_heat_capacity_MJ_per_m3_K": 1.55, "heat_carriers": {"median_free_path_nm": 12, "median_speed_km_per_s": 1.8, "median_lifetime_ps": 7.0, "percent_of_heat_capacity_that_carries_half_the_heat": 2.1}, "frequency_below_which_heat_is_carried_cm-1": {"50%": 42, "90%": 70}, "percent_of_heat_by_frequency_cm-1": {"0 to 20": 17, "20 to 30": 11, "30 to 40": 19, "40 to 50": 26, "50 to 60": 12, "60 to 70": 5, "70 to 80": 4, "80 to 90": 2, "over 90": 3}, "percent_of_heat_by_branch": {"1": 27, "2": 28, "3": 31, "4": 2, "5": 4, "6": 2, "7 to 27": 6}, "modes_that_carry_the_most_heat": [{"branch": 3, "at": "q = (1/11, 1/11, 1/11)", "equivalent_wavevectors": 8, "frequency_cm-1": 18, "speed_km_per_s": 3.3, "lifetime_ps": 18, "percent_of_heat": 3.8}, {"branch": 3, "at": "q = (3/11, 1/11, 1/11)", "equivalent_wavevectors": 24, "frequency_cm-1": 33, "speed_km_per_s": 3.0, "lifetime_ps": 9.7, "percent_of_heat": 3.6}, {"branch": 3, "at": "q = (2/11, 0, 0)", "equivalent_wavevectors": 6, "frequency_cm-1": 19, "speed_km_per_s": 3.0, "lifetime_ps": 28, "percent_of_heat": 3.3}, {"branch": 3, "at": "q = (3/11, 3/11, 1/11)", "equivalent_wavevectors": 24, "frequency_cm-1": 43, "speed_km_per_s": 2.9, "lifetime_ps": 8.3, "percent_of_heat": 2.4}, {"branch": 3, "at": "q = (4/11, 2/11, 2/11)", "equivalent_wavevectors": 24, "frequency_cm-1": 48, "speed_km_per_s": 2.8, "lifetime_ps": 8.4, "percent_of_heat": 2.3}, {"branch": 3, "at": "q = (4/11, 2/11, 0)", "equivalent_wavevectors": 24, "frequency_cm-1": 43, "speed_km_per_s": 2.7, "lifetime_ps": 8.2, "percent_of_heat": 2.2}, {"branch": 3, "at": "q = (2/11, 2/11, 0)", "equivalent_wavevectors": 12, "frequency_cm-1": 28, "speed_km_per_s": 3.0, "lifetime_ps": 10, "percent_of_heat": 2.1}, {"branch": 3, "at": "q = (5/11, 1/11, 1/11)", "equivalent_wavevectors": 24, "frequency_cm-1": 48, "speed_km_per_s": 2.6, "lifetime_ps": 8.2, "percent_of_heat": 2.0}], "heat_capacity_weighted_anharmonic_linewidth_percent_of_frequency": 4.1, "cubic_forces_at_classical_thermal_displacements_percent_of_harmonic": 20, "four_phonon_percent_of_heat_carrying_phonons_scattering": 20, "tunnelling_percent_of_conductivity": 10}, "structure": {"cell": {"a": 9.663}, "sites": [["Rb", "8c", 0.25, 0.25, 0.25], ["Ni", "4a", 0, 0, 0], ["Cl", "24e", 0.2311, 0, 0]], "relaxed_in": "r²SCAN+U+rVV10 (U = 2.4 eV on Ni)", "starting_structure": "a calculated one from the Alexandria database"}, "ground_state": {"method": "r²SCAN+U+rVV10", "program": "dft", "energy_above_hull_meV_per_atom": 75, "magnetic_order": "none"}, "notes_on_the_results": {"notes": ["The conductivity would be 28% higher without four-phonon scattering, and 1% lower in the relaxation-time approximation.", "Our own correction for the longest sound waves, which phono3py's mesh samples poorly, gives 6% of the conductivity.", "The grains' walls are taken to scatter every phonon. The conductivity in grains includes 0.12 W/(m K) of tunnelling, which was calculated again with the walls' scattering added to the modes' widths.", "Tunnelling isn't calculated again for the mean values without four-phonon scattering and with one isotope of each element, but is held at 0.12 W/(m K).", "By the fitted force constants, the lowest optical mode at Γ is 72 cm⁻¹, with 97% of its kinetic energy on Rb; and the lowest mode of the waves that double the cell, at L, is 39 cm⁻¹, moving the atoms mostly across the wavevector, with 50% of its kinetic energy on Cl, 36% on Rb and 14% on Ni. Under 40 cm⁻¹ the fit can be off by tens of cm⁻¹, and can hide a weak instability. A mode can be low because its atoms are heavy, so these shares needn't show which atom is held most loosely.", "At 300 K its phonons are strongly damped. Heat then also shifts their frequencies, which is left out, and can change the value by a third or more.", "A separate calculation of its harmonic spectrum, by frozen waves, found no imaginary mode at its own wavevectors."]}, "run_times": {"this_property": ["Drawing of randomly displaced supercells: 1 s on 4 vCPUs (Intel Xeon).", "r²SCAN+U+rVV10 single point, 56 runs: from 6 s (45 atoms, 6 k-points) to 38 s (45 atoms, 12 k-points) on 16 vCPUs, summing to 15 min.", "r²SCAN+U+rVV10 single point, 4 runs (27 atoms, 9 k-points): 21 to 28 s each on 4 vCPUs (Intel Xeon), summing to 98 s.", "r²SCAN+U DFPT permittivity and Born charges with their ground state (9 atoms, 6×6×6 k-mesh, further k-points of its own for the field's response): 16 s on 16 vCPUs (Intel Xeon).", "phono3py and FourPhonon, phonon Boltzmann transport with three-phonon scattering and randomly sampled four-phonon processes, after a fit of force constants to given forces (9 atoms, 1,331 three-phonon q-points): 83 s on 16 vCPUs (AMD EPYC).", "Together these used 4.5 vCPU-hours."]}}